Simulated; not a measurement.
{"formula": "LiGe2O2(AsO4)", "space_group": "C2/c", "property": "spin–orbit splittings at the band edges", "method": {"name": "r²SCAN with spin–orbit coupling", "program": "dft", "known_error": "In our tests on 11 semiconductors with no atom heavier than tellurium, r²SCAN's split-off energies were typically 5% under the measured ones (in Carrier and Wei, arXiv:cond-mat/0403409), while its gaps are usually too narrow, and its spin splittings have had only one test against measurement (Sakano et al., arXiv:1205.3005)."}, "notes": ["The bands, and so the gap, were made self-consistent with spin–orbit coupling, with no atom moved.", "The crystal has an inversion, which with time reversal keeps every level twofold, so no band's spins are split.", "Coordinates of k are in the reciprocal axes of the conventional cell.", "The remaining notes are on the crystal's structure and ground state.", "The gap in r²SCAN is typically 20 to 30% too narrow, by our tests."], "structure": {"cell": {"a": 10.077, "b": 8.828, "c": 5.453, "beta": 106.18}, "sites": [["Li", "4e", 0, 0.1033, 0.25], ["Ge", "8f", 0.2135, 0.4006, 0.2289], ["As", "4e", 0, 0.7468, 0.25], ["O", "8f", 0.1032, 0.1085, 0.651], ["O", "8f", 0.1311, 0.2316, 0.1177], ["O", "8f", 0.161, 0.4565, 0.4969]], "relaxed_in": "r²SCAN", "starting_structure": "a calculated one from the Alexandria database"}, "values": {"r²SCAN_gap_without_the_coupling_eV": 3.74, "r²SCAN_gap_with_the_coupling_eV": 3.74, "valence_top_at": "near k = (0.65, 0.02, 0.15)", "conduction_bottom_at": "near k = (0.63, 0, −0.02)", "valence_spin_splitting_meV": 0, "valence_spin_splitting_coefficient_α_eV_Å": 0, "conduction_spin_splitting_meV": 0, "conduction_spin_splitting_coefficient_α_eV_Å": 0}, "ground_state": {"method": "r²SCAN", "program": "dft", "energy_above_hull_meV_per_atom": 49, "magnetic_order": "none"}, "notes_on_the_results": {"notes": ["Without the coupling, neither edge is a threefold level that lies clear of the other bands, so no split-off energy is given."]}, "run_times": {"this_property": ["r²SCAN+SOC single point with band energies (20 atoms, 45 k-points, with a search for the band edges over many further k-points): 17 s on 16 vCPUs (Intel Xeon)."]}}